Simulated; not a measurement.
{"formula": "Gd2US5", "space_group": "Pnma", "property": "magnetic ground state among collinear orders", "method": {"name": "r²SCAN", "program": "dft", "known_error": "On compounds of Ce, Yb and the actinides in our tests, it told rightly whether a magnet has a net moment or is an antiferromagnet in 29 of 41, and gave moments to 30 of 43 that have no magnetic order. Its competing phases and elements may have used any of our builds. Put on one zero, their energies agreed within 0.13 meV per atom in nine of ten, but about one magnetic run in fifty ended in another state."}, "notes": ["The moments are spins alone, and a site's is that within a sphere whose radius is about 0.4 of its atom's shortest bond.", "A label such as S4 counts that element's sites, in the structure's order.", "The values with spin–orbit coupling rest on a further run, with no atom moved and the spins started along c. All the others leave it out. A small change in an actinide's spin doesn't show that the coupling matters little.", "A partly filled 5f shell has several states in r²SCAN, and a calculation can end in one that is up to 0.1 eV per atom above the lowest, with another gap and another ranking of the magnetic orders.", "The moments on uranium are the spins alone, without the orbital moment, which opposes the spin and is usually as large or larger. The real moments on uranium, and their order, may be quite different, or they may vanish.", "r²SCAN puts the filled 5f levels of uranium too high and the empty ones too low, so the real gap may be much wider than r²SCAN's.", "With spin–orbit coupling a gap in r²SCAN is usually too narrow, so it needn't be nearer the real one than the gap without."], "caution": "Some of these results are doubtful; see the notes after them.", "values": {"magnetic_order": "ferrimagnetic", "kind_of_order_is_decided_in_this_method": false, "net_moment_μB_per_formula_unit": 2.0, "magnetisation_T": 0.13, "site_moments_μB": {"Gd": [6.99, -6.99], "U": 1.85, "S4": -0.04}, "with_spin_orbit": {"sizes_of_spin_moments_μB": {"Gd": 6.96, "U": 1.72}, "net_spin_moment_μB_per_formula_unit": 1.88}, "without_it_on_the_same_k_points": {"sizes_of_spin_moments_μB": {"Gd": 6.98, "U": 1.85}, "net_spin_moment_μB_per_formula_unit": 2.0}, "list_of_orders": [{"order": "spins opposed in none of the U–U pairs at 4.17 Å, half at 6.42 Å, none of the Gd–Gd pairs at 3.99 Å and half at 4.09 Å", "energy_meV_per_magnetic_atom": -1.1}, {"order": "the ground state's order (spins opposed in none of the U–U pairs at 4.17 Å, none at 6.42 Å, none of the Gd–Gd pairs at 3.99 Å and all at 4.09 Å)", "energy_meV_per_magnetic_atom": -0.8}, {"order": "spins opposed in none of the U–U pairs at 4.17 Å, all at 6.42 Å, none of the Gd–Gd pairs at 3.99 Å and all at 4.09 Å", "energy_meV_per_magnetic_atom": -0.8}, {"order": "parallel spins", "energy_meV_per_magnetic_atom": 0}, {"order": "spins opposed in all of the U–U pairs at 4.17 Å, none at 6.42 Å, none of the Gd–Gd pairs at 3.99 Å and all at 4.09 Å", "energy_meV_per_magnetic_atom": 3.2}, {"order": "Gd opposed to U", "energy_meV_per_magnetic_atom": 3.7}]}, "structure": {"cell": {"a": 11.763, "b": 8.013, "c": 7.449}, "sites": [["Gd", "8d", 0.1784, 0.0011, 0.0153], ["U", "4c", 0.489, 0.25, 0.0768], ["S", "4c", 0.2164, 0.25, 0.2973], ["S", "4c", 0.3149, 0.25, 0.8264], ["S", "4c", 0.4996, 0.25, 0.4604], ["S", "8d", 0.0998, 0.0436, 0.6601]], "relaxed_in": "r²SCAN", "starting_structure": "a calculated one from the Materials Project"}, "ground_state": {"method": "r²SCAN", "program": "dft", "energy_above_hull_meV_per_atom": 0}, "notes_on_the_results": {"notes": ["By their coarse meshes of k-points, the list's energies can be several meV off.", "The magnetic order is undecided, since the lowest states are too close to rank with confidence. One of them has opposed spins and no net moment, and the values are for another. Gd spins are parallel out to 4.02 Å, and opposed in all of the Gd–Gd pairs at 4.09 Å and in all at 4.20 Å.", "No state is clearly lower than this one, of those found from 49 collinear starts. The list's distances and energies, per Gd or U atom, are from rougher runs with fewer k-points, on the structure relaxed from parallel spins. With the full k-points, and relaxed only where that promised a gain, this state lies 0.8 meV per Gd or U atom below parallel spins. Relaxing this order promised next to no gain, so its structure is the one to which the parallel start relaxed. The gap depends on the order: in r²SCAN and on the same k-points, another state, with opposed spins and no net moment, has a gap that is 0.13 eV wider. The list leaves out further states, from −0.2 up."]}}